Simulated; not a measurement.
{"material": "amorphous SiO₂/largely crystalline HfO₂ with an oxide layer of 75% V and 25% Lu", "family": "dipole layers between amorphous silica and largely crystalline hafnia", "design": {"dopant": "Lu", "codopant": "V", "share": 75}, "added_cations_1e14_per_cm2": {"Lu": 1.81, "V": 5.44}, "method": "Learned potentials made this structure. NEP89 quenched the two films, and PET-MAD relaxed them, and then, with every mass set to 25 u, melted the middle of the stack at 5000 K, held it at 3200 K for 4.5 ps, cooled it to 1400 K in 9 ps and then to 100 K, and relaxed it. r²SCAN at 500 eV (PAW, Γ point, dipole correction) then relaxed it for up to 12 steps, towards 0.12 eV/Å. Atoms tagged 0 stayed where the potentials put them, and those tagged 2 moved as one body. The undoped stacks' and crystalline oxides' values were calculated beforehand in the DFT code, with the same PAW files. A threshold shift is the vacuum step of a blank, which is the same stack with a layer of HfO₂, less this stack's.", "check_against_measurements": "This method missed its check: for six elements, differences between mean shifts were 0.32 V off, where 0.25 was allowed and predicting no change gives 0.44. That supports a large change's direction, and not its size. The other quantities are unchecked. No measured shift was compared for Lu. No measured shift was compared for V.", "limits": "There is no silicon channel, gate metal or fixed charge, and the layer was put at the interface by hand. The potentials have no explicit long-range electrostatics. PET-MAD's energies favour large dipoles more than r²SCAN's do, so it probably exaggerates differences between layers. The slab's free faces can set its gap. The melt's height is fixed by an assumed volume for each oxide, which the added thickness mostly repeats.", "note": "This is one small glass. Its step scatters from glass to glass by 0.6 to 1.2 V, depending on the layer, so only the mean of many is a prediction. A state's shares are as the DFT code divides it among the atoms, and another division would give other shares.", "zero_of_the_shifts": "The blank only adds HfO₂ to HfO₂, which should shift nothing, yet its vacuum step lies 0.26 ± 0.05 V from that of the stack with no layer, for an unknown cause. So the zero of these shifts is unsure by about that much, and those from the blank were mostly more negative than the measured ones. This layer's mean shift is negative from the blank and positive from the stack with no layer, so the calculation doesn't show which way it moves a threshold.", "threshold_shift_of_all_cells_V": {"mean": -0.112, "standard_error": 0.066, "cells": 127, "mean_from_the_stack_with_no_layer": 0.15}, "r2SCAN": {"vacuum_step_hafnia_less_silica_eV": -1.91, "slab_gap_eV": 1.886, "highest_filled_state_shares": {"O": 0.94, "Si": 0.01, "Hf": 0.03, "V": 0.03, "Lu": 0.0}, "lowest_empty_state_shares": {"O": 0.24, "Si": 0.0, "Hf": 0.03, "V": 0.73, "Lu": 0.0}, "threshold_shift_V": 0.015, "largest_force_left_eV_per_angstrom": 0.528, "dopants": {"Lu": {"effective_coordination_number": 5.26, "oxygen_bond_angstrom": 2.188, "share_of_its_oxygens_on_Si": 0.55, "share_of_its_oxygens_on_Hf": 0.45}, "V": {"effective_coordination_number": 3.88, "oxygen_bond_angstrom": 1.738, "share_of_its_oxygens_on_Si": 0.12, "share_of_its_oxygens_on_Hf": 0.64}}, "Si_O_Si_bridges": 43, "oxygens_on_one_Si": 10, "O_O_bonds": 0}, "structure_from_the_learned_potentials": {"cell_angstrom": [10.5, 10.5, 30.0], "elements": "O O O O Si Si O Si Si Si Si O O Si O O O O Si O O O Si O O O Si Si O Si Si Si Si O O O O Si O O O Si O Si O O O O Si O O O O O O Si Si O Si O O O O O Si O O O O Si O O Hf O O O O O O O O O O O O O O Hf O Hf O Hf O O Hf O O O O O Hf Hf O Hf O O O O O Hf O Hf Hf Hf O Hf O Hf O Hf O O O O O O Hf Hf Hf O Hf O O O Hf Hf Hf O O O O Hf Hf O O O O O O O O O O V O O V O O O O O Lu O O V Lu V V V", "tags": "11100110101111110100100100100100010101110111101110000011010011101010010111211112112221122211221212112121222222211222121212121112221211212112111211111111111111111111111111", "positions_angstrom": [[1.448, 3.079, 10.622], [9.139, 9.367, 13.811], [1.409, 5.013, 14.251], [1.158, 9.436, 7.416], [10.282, 9.322, 8.222], [7.348, 7.052, 12.05], [4.146, 8.851, 12.694], [3.871, 9.848, 6.73], [0.573, 2.605, 11.913], [7.702, 5.45, 6.682], [3.835, 0.212, 9.659], [4.406, 6.763, 10.979], [1.308, 5.525, 11.377], [9.922, 8.388, 12.781], [6.54, 8.415, 11.74], [9.987, 3.844, 12.294], [6.388, 6.367, 6.482], [2.262, 8.192, 10.949], [8.786, 3.986, 9.075], [4.925, 8.612, 6.56], [10.234, 4.625, 9.394], [4.45, 1.598, 9.052], [5.206, 7.167, 7.243], [9.71, 1.631, 11.565], [5.641, 7.363, 8.808], [8.546, 9.056, 5.642], [5.36, 1.763, 16.006], [4.771, 2.083, 7.538], [7.656, 3.997, 5.947], [1.217, 4.594, 10.042], [1.164, 9.407, 5.804], [3.706, 4.853, 8.138], [9.131, 0.048, 6.045], [4.916, 4.899, 9.259], [3.899, 6.18, 7.203], [8.051, 3.438, 10.375], [9.299, 10.493, 7.675], [8.709, 2.95, 11.75], [6.197, 10.427, 13.285], [6.033, 2.673, 14.839], [9.624, 7.906, 7.762], [1.361, 9.526, 10.825], [2.937, 6.594, 13.019], [7.562, 2.817, 14.375], [4.986, 10.25, 10.713], [0.422, 7.996, 5.396], [2.389, 0.243, 10.472], [6.898, 6.048, 10.829], [5.531, 6.237, 9.974], [3.931, 3.467, 7.307], [6.352, 2.299, 7.406], [4.395, 0.877, 6.495], [0.125, 0.099, 5.339], [2.744, 9.601, 5.545], [8.496, 1.532, 14.811], [3.455, 7.625, 11.91], [9.46, 7.758, 6.126], [0.438, 9.597, 12.181], [7.792, 2.586, 6.753], [8.871, 6.288, 5.906], [7.055, 6.35, 13.484], [7.494, 2.826, 12.759], [8.906, 7.539, 11.852], [8.246, 1.367, 5.763], [5.491, 9.575, 12.124], [8.867, 2.793, 7.964], [1.335, 1.926, 13.102], [2.251, 5.004, 8.837], [7.91, 5.144, 8.287], [1.437, 6.012, 12.93], [3.472, 9.816, 8.318], [0.152, 9.388, 9.761], [7.381, 10.043, 14.877], [3.151, 4.141, 19.386], [1.287, 9.502, 24.658], [1.442, 5.389, 17.199], [0.743, 4.708, 19.905], [5.972, 8.374, 18.924], [6.323, 0.499, 16.263], [6.53, 6.003, 24.661], [1.422, 2.653, 18.271], [2.168, 9.438, 17.267], [1.602, 7.751, 22.842], [9.345, 9.506, 24.609], [9.342, 6.011, 24.616], [4.159, 5.923, 18.063], [0.25, 7.872, 16.503], [5.382, 0.754, 24.23], [4.132, 4.261, 22.649], [7.974, 6.007, 23.139], [8.488, 8.41, 18.837], [4.564, 7.811, 20.58], [4.132, 0.754, 22.644], [6.858, 4.256, 22.846], [8.74, 7.98, 16.881], [6.857, 0.755, 22.845], [3.123, 6.084, 20.964], [4.088, 6.014, 24.607], [8.717, 5.938, 20.79], [0.66, 7.44, 19.398], [5.386, 4.255, 24.233], [1.755, 9.398, 19.405], [6.856, 7.755, 22.848], [4.753, 4.568, 20.616], [1.605, 0.754, 22.842], [9.384, 0.755, 22.655], [9.344, 2.505, 24.61], [6.531, 9.505, 24.661], [1.603, 4.258, 22.836], [2.72, 9.503, 23.125], [4.089, 9.506, 24.598], [9.556, 0.658, 20.504], [9.471, 1.229, 17.331], [0.14, 0.753, 24.236], [9.383, 4.258, 22.656], [5.382, 7.754, 24.234], [1.507, 9.598, 14.739], [0.14, 4.254, 24.237], [8.158, 9.509, 21.004], [0.137, 7.752, 24.24], [8.062, 2.512, 20.959], [1.286, 6.0, 24.66], [5.718, 6.246, 20.87], [1.287, 2.507, 24.653], [5.496, 2.703, 17.38], [2.754, 2.277, 21.007], [6.763, 2.394, 19.103], [2.723, 6.005, 23.128], [7.972, 9.505, 23.138], [4.089, 2.506, 24.598], [9.325, 4.043, 20.346], [6.531, 2.505, 24.657], [0.153, 2.419, 20.657], [8.09, 0.612, 19.007], [7.974, 2.505, 23.136], [9.49, 7.814, 20.474], [2.721, 2.506, 23.123], [5.366, 2.558, 20.62], [6.094, 4.385, 18.968], [9.385, 7.752, 22.655], [0.233, 9.535, 20.821], [2.225, 6.073, 19.058], [4.253, 0.773, 20.535], [4.132, 7.754, 22.646], [9.208, 6.703, 14.858], [3.567, 4.306, 16.101], [3.145, 7.906, 19.12], [7.199, 8.239, 15.629], [8.734, 3.046, 18.515], [8.078, 6.108, 16.918], [5.734, 0.559, 19.076], [8.223, 4.184, 14.931], [2.786, 7.058, 15.659], [2.31, 5.37, 15.763], [0.455, 1.449, 16.056], [0.495, 7.275, 13.251], [7.844, 5.912, 15.142], [5.621, 9.599, 20.996], [3.854, 1.394, 15.73], [5.945, 5.334, 16.181], [2.976, 0.54, 19.016], [8.908, 10.051, 16.475], [2.332, 1.104, 17.003], [0.17, 0.377, 18.682], [3.016, 9.523, 21.042], [1.691, 8.473, 15.937], [0.059, 0.618, 14.099], [6.788, 9.645, 19.584], [5.086, 4.683, 17.361], [1.686, 3.126, 19.808]]}, "structure_after_r2SCAN": {"cell_angstrom": [10.5, 10.5, 30.0], "elements": "O O O O Si Si O Si Si Si Si O O Si O O O O Si O O O Si O O O Si Si O Si Si Si Si O O O O Si O O O Si O Si O O O O Si O O O O O O Si Si O Si O O O O O Si O O O O Si O O Hf O O O O O O O O O O O O O O Hf O Hf O Hf O O Hf O O O O O Hf Hf O Hf O O O O O Hf O Hf Hf Hf O Hf O Hf O Hf O O O O O O Hf Hf Hf O Hf O O O Hf Hf Hf O O O O Hf Hf O O O O O O O O O O V O O V O O O O O Lu O O V Lu V V V", "tags": "11100110101111110100100100100100010101110111101110000011010011101010010111211112112221122211221212112121222222211222121212121112221211212112111211111111111111111111111111", "positions_angstrom": [[1.369, 3.126, 10.713], [9.032, 9.329, 13.798], [1.393, 4.987, 14.195], [1.158, 9.436, 7.416], [10.282, 9.322, 8.222], [7.364, 7.066, 11.951], [4.21, 8.793, 12.669], [3.871, 9.848, 6.73], [0.46, 2.679, 11.989], [7.702, 5.45, 6.682], [3.811, 0.222, 9.643], [4.384, 6.7, 10.968], [1.234, 5.584, 11.377], [9.894, 8.415, 12.766], [6.577, 8.428, 11.586], [9.827, 3.886, 12.308], [6.388, 6.367, 6.482], [2.26, 8.213, 10.974], [8.786, 3.986, 9.075], [4.925, 8.612, 6.56], [10.225, 4.636, 9.39], [4.45, 1.598, 9.052], [5.206, 7.167, 7.243], [9.616, 1.641, 11.681], [5.641, 7.363, 8.808], [8.546, 9.056, 5.642], [5.0, 1.628, 15.978], [4.771, 2.083, 7.538], [7.656, 3.997, 5.947], [1.197, 4.62, 10.05], [1.164, 9.407, 5.804], [3.706, 4.853, 8.138], [9.131, 0.048, 6.045], [4.923, 4.881, 9.244], [3.899, 6.18, 7.203], [8.024, 3.414, 10.352], [9.299, 10.493, 7.675], [8.58, 2.948, 11.769], [6.193, 10.374, 13.217], [5.574, 2.406, 14.666], [9.624, 7.906, 7.762], [1.349, 9.54, 10.829], [2.908, 6.612, 13.024], [7.125, 2.669, 14.305], [4.961, 10.228, 10.67], [0.422, 7.996, 5.396], [2.369, 0.259, 10.465], [6.911, 6.027, 10.774], [5.526, 6.22, 9.952], [3.931, 3.467, 7.307], [6.352, 2.299, 7.406], [4.395, 0.877, 6.495], [0.125, 0.099, 5.339], [2.744, 9.601, 5.545], [8.117, 1.433, 14.788], [3.463, 7.603, 11.892], [9.46, 7.758, 6.126], [0.402, 9.628, 12.181], [7.792, 2.586, 6.753], [8.871, 6.288, 5.906], [6.992, 6.424, 13.385], [7.306, 2.778, 12.697], [8.938, 7.522, 11.819], [8.246, 1.367, 5.763], [5.507, 9.538, 12.035], [8.867, 2.793, 7.964], [1.181, 2.01, 13.211], [2.251, 5.004, 8.837], [7.91, 5.144, 8.287], [1.402, 6.059, 12.927], [3.472, 9.816, 8.318], [0.152, 9.377, 9.765], [7.178, 9.907, 14.888], [2.4, 3.847, 19.441], [0.609, 9.24, 24.687], [1.133, 5.232, 17.134], [0.032, 4.449, 19.901], [5.249, 8.103, 18.928], [5.909, 0.298, 16.156], [5.852, 5.742, 24.69], [0.716, 2.296, 18.321], [1.493, 9.182, 17.326], [0.924, 7.49, 22.87], [8.667, 9.245, 24.637], [8.663, 5.749, 24.644], [3.764, 5.588, 18.626], [-0.248, 7.792, 16.07], [4.704, 0.492, 24.258], [3.454, 3.999, 22.677], [7.296, 5.745, 23.168], [7.731, 8.173, 18.911], [3.877, 7.49, 20.573], [3.454, 0.492, 22.672], [6.18, 3.994, 22.874], [8.442, 7.894, 17.037], [6.178, 0.493, 22.874], [2.422, 5.838, 21.003], [3.41, 5.752, 24.635], [8.057, 5.704, 20.848], [-0.127, 7.214, 19.259], [4.708, 3.994, 24.261], [1.085, 9.14, 19.455], [6.178, 7.494, 22.876], [4.105, 4.338, 20.601], [0.927, 0.492, 22.87], [8.706, 0.494, 22.684], [8.666, 2.243, 24.638], [5.853, 9.244, 24.69], [0.924, 3.996, 22.864], [2.042, 9.241, 23.154], [3.411, 9.245, 24.627], [8.903, 0.394, 20.563], [9.061, 1.156, 17.421], [-0.539, 0.492, 24.265], [8.705, 3.996, 22.685], [4.704, 7.493, 24.262], [1.319, 9.755, 14.831], [-0.538, 3.992, 24.265], [7.486, 9.255, 21.043], [-0.541, 7.491, 24.268], [7.4, 2.235, 20.997], [0.608, 5.738, 24.688], [5.051, 5.98, 21.055], [0.609, 2.246, 24.681], [5.3, 2.622, 17.312], [2.053, 1.952, 21.023], [6.191, 2.075, 19.163], [2.044, 5.743, 23.156], [7.294, 9.244, 23.166], [3.411, 2.244, 24.626], [8.64, 3.812, 20.392], [5.852, 2.243, 24.685], [-0.532, 2.191, 20.748], [7.468, 0.353, 19.06], [7.296, 2.243, 23.164], [8.8, 7.57, 20.514], [2.043, 2.245, 23.152], [4.653, 2.281, 20.565], [5.735, 4.125, 19.212], [8.706, 7.49, 22.684], [-0.429, 9.24, 20.889], [1.505, 5.784, 19.11], [3.615, 0.488, 20.558], [3.453, 7.492, 22.674], [9.288, 5.915, 14.376], [3.49, 4.446, 16.167], [2.409, 7.602, 19.123], [7.203, 7.98, 15.506], [8.192, 2.774, 18.572], [8.277, 5.995, 16.708], [5.093, 0.27, 19.059], [7.524, 4.075, 14.975], [2.486, 7.067, 15.709], [2.135, 5.362, 15.771], [-0.017, 1.343, 16.083], [0.504, 7.357, 13.32], [7.839, 5.836, 14.956], [4.968, 9.298, 21.013], [3.445, 1.35, 15.935], [5.77, 5.575, 16.842], [2.364, 0.248, 19.04], [8.492, 9.956, 16.581], [1.83, 0.828, 17.012], [-0.438, 0.101, 18.792], [2.362, 9.233, 21.064], [1.265, 8.408, 15.831], [-0.216, 0.687, 14.041], [6.114, 9.347, 19.587], [4.826, 4.604, 17.634], [0.994, 2.815, 19.858]]}, "run_times": ["melt and quench of 2 cells with the learned potential PET-MAD, 64 runs (170 atoms): 2,165 to 5,495 s each on 4 vCPUs (AMD EPYC, Intel Xeon).", "r²SCAN relaxation, 128 runs (170 atoms): 115 to 897 s each on 16 vCPUs (AMD EPYC, Intel Xeon).", "HSE06 single point, 4 runs (170 atoms): 672 to 1,406 s each on 16 vCPUs (AMD EPYC, Intel Xeon)."]}